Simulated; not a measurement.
{"formula": "Sc2Te", "space_group": "Pnma", "property": "surface energy and work function", "of": {"face": "(1 0 1)", "termination": "Sc, with Sc at 1.48 Å, Te at 1.88 Å, Sc at 2.08 Å, Te at 2.17 Å and Sc at 2.68 Å beneath it as cut"}, "method": {"name": "r²SCAN on a slab", "program": "dft", "known_error": "In our r²SCAN tests, work functions were 0.2 eV too low on average and up to 0.7 (37 faces of 16 crystals), and five elements' mean surface energies within 21% of measurement; compounds' are untested."}, "notes": ["The surface stress is rough: in our test on one face of a metal, it went from 0.8 to 1.9 N/m with the mesh and the thickness.", "The cut isn't flat, but goes round some atoms.", "The cut breaks 17.7 Sc–Te (2.86 to 3.14 Å) and 4.4 Sc–Sc (3.49 Å) bonds per nm², for the two new faces together.", "The slab is bare and stoichiometric. A learned potential (PET-OMat) chose its cut and starting positions, from which r²SCAN relaxed it. A reconstruction may have been missed, and no other thickness was tried.", "The values leave out spin–orbit coupling."], "values": {"surface_energy_J_per_m2": 1.04, "work_function_eV": 3.01, "tensile_surface_stress_averaged_over_directions_N_per_m": -0.1, "outer_atoms_move_out_from_slab_middle_A": {"Sc": -0.04}}, "structure": {"cell": {"a": 20.206, "b": 3.945, "c": 10.707}, "sites": [["Sc", "4c", 0.0091, 0.25, 0.1058], ["Sc", "4c", 0.1072, 0.25, 0.8401], ["Sc", "4c", 0.1642, 0.25, 0.5334], ["Sc", "4c", 0.2716, 0.25, 0.2535], ["Sc", "4c", 0.3633, 0.25, 0.5685], ["Sc", "4c", 0.4683, 0.25, 0.8795], ["Te", "4c", 0.1254, 0.25, 0.2764], ["Te", "4c", 0.2351, 0.25, 0.9685], ["Te", "4c", 0.4248, 0.25, 0.1435]], "relaxed_in": "r²SCAN", "starting_structure": "a calculated one from the Materials Project", "slab": {"atoms": 72, "thickness_A": 18.9, "surface_cell": {"a": 3.94, "b": 22.87, "gamma": 90.0}}}, "ground_state": {"method": "r²SCAN", "program": "dft", "energy_above_hull_meV_per_atom": 0, "magnetic_order": "none"}, "notes_on_the_results": {"notes": ["Another cut of this face gives 0.98 J/m², as the mean of its two sides."]}, "run_times": {"this_property": ["The learned potential PET-OMat, first guess at the structure, which DFT may not use (36 atoms): 10 s on 4 vCPUs (AMD EPYC).", "The learned potential PET-OMat, screening and relaxations of candidate slabs, 4 runs: from 54 s (at most 112 atoms, 1 face) to 5.5 min (at most 112 atoms, 12 faces) on 16 vCPUs (AMD EPYC), summing to 11 min.", "r²SCAN relaxation in a fixed cell, 5 runs (cell with vacuum): from 83 s (36 atoms, 20 k-points, 5 steps) to 5.8 min (72 atoms, 20 k-points, 6 steps) on 16 vCPUs (AMD EPYC), summing to 14 min.", "r²SCAN single point, 8 runs: from 45 s (36 atoms, 42 k-points, cell with vacuum) to 4.3 min (72 atoms, 42 k-points, cell with vacuum) on 16 vCPUs (AMD EPYC), summing to 14 min.", "Together these used 11 vCPU-hours.", "These runs were for 5 cuts of its faces together."]}}